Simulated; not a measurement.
{"formula": "TlLaTiS4", "space_group": "P2_1/m", "property": "orbital make-up of the electronic states", "method": {"name": "r²SCAN+rVV10, with Löwdin's projections of the states", "program": "our DFT code", "known_error": "In our tests on 61 crystals, our DFT code and VASP agreed within 0.05 eV on a centre and 1 point on a share nine times in ten, but another choice of orbitals often changes a share by 10 to 60% of itself, and typically moves a centre by 0.1 eV, or by 0.3 for an early metal's d and 0.7 for a metal's p."}, "notes": ["Our DFT code projects the states on free atoms' orbitals, made orthogonal by Löwdin's method, and our own script averages over energy, so counts and shares are approximate.", "A shell's centre is the mean energy of the middle 80% of its filled states, over all its element's atoms, and its marks are the means around their 10% and 90% points. Its count includes its share of the bonds, so a formally empty shell has one too.", "Energies are from the valence-band top, and states are counted down to −12 eV, or −17 for Tl 6s, Tl 6p, La 5d, Ti 3d and S 3p. A shell may have gaps between its marks, so its centre is a mean and needn't be a level. Weight in a distant band can pull a mark far out, and the centre too.", "The shares of the highest filled and the lowest empty state are means over any states that are degenerate with them. Those within 0.3 eV can differ, since a flatter band nearby can outweigh that state.", "The rest of the states lies in shells that aren't named, such as most elements' outer s, or in no orbital, as between the atoms. Most metals' empty p shells aren't projected on, so their neighbours' counts and shares take in part of that weight.", "The d shell of La is wide enough to take in part of the neighbours' states, so its weight in the filled states can be too high.", "The f shell of La is empty in the free atom, so its count is mixed in from other states, and its weight in the filled states depends much on the projection.", "r²SCAN puts the empty f levels of La too low, so their share of the lowest empty states can be too high.", "These states are calculated without spin–orbit coupling, which would split Tl 6p.", "The remaining notes are on the crystal's structure and ground state.", "The gap in r²SCAN+rVV10 is typically 20 to 30% too narrow, by our tests."], "values": {"filled_shells": {"Tl 6s": {"electrons_per_atom": 1.9, "centre_eV": -3.48, "lower_mark_eV": -4.6, "upper_mark_eV": -0.6}, "Tl 6p": {"electrons_per_atom": 0.8, "centre_eV": null, "lower_mark_eV": null, "upper_mark_eV": -1.1}, "La 5d": {"electrons_per_atom": 1.7, "centre_eV": null, "lower_mark_eV": null, "upper_mark_eV": -0.7}, "La 4f": {"electrons_per_atom": 0.2, "centre_eV": -1.19, "lower_mark_eV": -4.9, "upper_mark_eV": -0.3}, "Ti 3d": {"electrons_per_atom": 2.7, "centre_eV": null, "lower_mark_eV": null, "upper_mark_eV": -0.8}, "S 3p": {"electrons_per_atom": 4.6, "centre_eV": -1.6, "lower_mark_eV": -3.0, "upper_mark_eV": -0.5}}, "shares_within_0.3_eV_of_the_valence_band_top_percent": {"S 3p": 84, "Tl 6s": 5, "Ti 3d": 4, "La 5d": 2, "La 4f": 2, "Tl 6p": 1, "the rest": 3}, "shares_within_0.3_eV_of_the_conduction_band_bottom_percent": {"Ti 3d": 53, "La 5d": 15, "S 3p": 13, "La 4f": 8, "Tl 6p": 4, "the rest": 7}, "shares_of_the_highest_filled_state_percent": {"S 3p": 88, "Ti 3d": 4, "La 5d": 3, "La 4f": 3, "the rest": 2}, "shares_of_the_lowest_empty_state_percent": {"Ti 3d": 65, "La 5d": 10, "S 3p": 9, "La 4f": 6, "Tl 6p": 5, "the rest": 6}}, "structure": {"cell": {"a": 6.843, "b": 6.612, "c": 8.673, "beta": 108.48}, "sites": [["Tl", "2e", 0.214, 0.25, 0.434], ["La", "2e", 0.2685, 0.25, 0.9454], ["Ti", "2e", 0.7116, 0.25, 0.8074], ["S", "2e", 0.9109, 0.25, 0.0683], ["S", "2e", 0.9171, 0.25, 0.6503], ["S", "4f", 0.5104, 0.0086, 0.2253]], "relaxed_in": "r²SCAN+rVV10", "starting_structure": "a calculated one from the Alexandria database"}, "ground_state": {"method": "r²SCAN+rVV10", "program": "our DFT code", "energy_above_hull_meV_per_atom": 41, "magnetic_order": "none"}, "notes_on_the_results": {"notes": ["Part of Tl 6p lies far down, among the s bands, which pull its lower mark down to −11.4 eV, and can pull its centre too, which comes out at −3.81 eV, so neither is given as a value.", "Part of La 5d lies far down, among the s bands, which pull its lower mark down to −11.3 eV, and can pull its centre too, which comes out at −2.93 eV, so neither is given as a value.", "Part of Ti 3d lies far down, among the s bands, which pull its lower mark down to −6.4 eV, and can pull its centre too, which comes out at −1.85 eV, so neither is given as a value."]}, "run_times": {"this_property": ["Our DFT code, r²SCAN+rVV10 single point with density of states (14 atoms, 48 k-points, 567-point k-mesh for the density of states): 58 s on 16 vCPUs (Intel Xeon)."]}}